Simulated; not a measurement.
{"property": "binding energies and charge levels of a defect pair", "host": "SiGe, ordered as zinc blende (the real alloy is random)", "formula": "SiGe", "space_group": "F-43m", "defect": "Ga on a site of Si next to Sb on a site of Si", "symbol": "Ga_Si–Sb_Si", "method": "The defects' values and the gaps are calculated by DFT, and not measured. The main ones are the hybrid HSE06's, with r²SCAN's beside them where those were obtained. The program is the DFT code, a plane-wave PAW code, at 420 eV, with one mean-value k-point in each supercell. In every functional the cell is held at r²SCAN's lattice, and the host's sites and the distances between them are r²SCAN's. At each charge r²SCAN relaxed many starts in the small cell (sites, bonds made or broken, spins and random moves), and the best of those in the main cell. HSE06 then relaxed the best few at the charges that might be stable, with further starts where a carrier might settle on one atom. In the main cell the lowest states' energies add r²SCAN's change from that k-point to a 2×2×2 mesh. Charged cells have Kumagai and Oba's correction (Phys. Rev. B 89, 195205), by our own code, with the static permittivity. Band edges are the perfect crystal's in the same functional, a hybrid's from a coarse mesh plus r²SCAN's change to a fine one, and they aren't shifted to the measured gap. As a check of the size, r²SCAN's lowest structures were relaxed again in the large cell. There is no spin–orbit coupling, dispersion term or vibrational energy. Each run's spin is collinear and fixed. Open shells with no net spin were tried only on dangling bonds in a covalent crystal, or where some moments had turned over by themselves. Holes on separate anions were mostly tried only with parallel spins, so their net spin is undecided.", "known_error": "Against 60 measured levels of pairs, most of them in Si and none a deep one in an oxide, this method's HSE06 missed by 0.09 eV on average and by at most 0.42, so close levels or spins may be in the wrong order, and 14 of the 60 came out metastable or at or beyond a band's edge. Against 18 measured binding energies HSE06 missed by 0.21 eV on average and by at most 0.74, nearly always binding too strongly. Other functionals' values weren't checked against measurements. Levels in wide-gap oxides and nitrides are probably less sure, since they move with the share of exact exchange. The large cell moved about 95% of r²SCAN's levels and bindings by 0.09 eV or less, though it tends to move a layered host's further. Searching 61 defects again, with three times the random moves, found a lower state in HSE06 for 5 of them, by 0.2 to 0.5 eV, and at 7 of 183 stable charges.", "definitions": "The two parts are nearest neighbours of their kinds of site, and an interstitial lies beside its partner or on an atom beside it. A binding energy is the separate parts' energy less the pair's, so it's positive where they attract. At a fixed charge the parts share it in the cheapest way that their counted states allow, which may leave a hole (h⁺) or an electron (e⁻) to the crystal. At a given Fermi level each has its own stable charge, and electrons come and go at that level. A neutral defect is the lowest of its neutral state and its charged ones with their carriers given to the crystal, at the band's edge or self-trapped. Each charge has the lowest sites, shape and spin that were found for it, so a level may join states on unlike sites. Levels are thermodynamic. Stable charges, structures and unlabelled values are HSE06's. A level at or just beyond an edge is of a localised state, and may lie inside the real gap, above all where HSE06's is too narrow. Another functional's values are for the same charges, from its own valence band, and may lie outside its own gap. They're left out where no such state was obtained in it, or its lowest isn't counted. A state isn't counted if a carrier has over 30% of its weight spread on the far half of the atoms, so shallow, hydrogen-like levels are missing, and such a donor or acceptor shows as charged across the gap. Nor is one in which the host breaks down at an extreme charge, by joining its anions with more holes than the parts bring or by further atoms leaving their sites, though most that have a milder charge's shape do count, as do most pairs with v_O at +2. Such states weren't searched in full. A state's energy is its cell's less the perfect cell's, with its electrons exchanged at the valence band's top and no reservoir for its atoms. Its nearest atoms are in Å from its middle. An atom's moment is the spin in its share of the cell, which can be a neighbour's dangling bond's. A small v is a vacancy.", "notes_with_values_in_HSE06_unless_they_name_another_method": [], "band_gap_eV": {"HSE06": 1.1, "r2SCAN": 0.77}, "binding_energies": {"at_fixed_charge": [{"reaction": "Ga_Si(-1) + Sb_Si(+1) → Ga_Si–Sb_Si(0)", "binding_eV": {"HSE06": 0.29, "r2SCAN": 0.28, "r2SCAN_in_the_large_cell": 0.28}}], "by_fermi_level_in_HSE06": [{"fermi_level": "the valence band's top", "reaction": "Ga_Si(-1) + Sb_Si(+1) → Ga_Si–Sb_Si(0)", "binding_eV": {"HSE06": 0.29}}, {"fermi_level": "mid-gap", "reaction": "Ga_Si(-1) + Sb_Si(+1) → Ga_Si–Sb_Si(0)", "binding_eV": {"HSE06": 0.29}}, {"fermi_level": "the conduction band's bottom", "reaction": "Ga_Si(-1) + Sb_Si(+1) → Ga_Si–Sb_Si(0)", "binding_eV": {"HSE06": 0.29}}], "between_neutral_defects_in_HSE06": {"binding_eV": {"HSE06": 1.38}, "with_their_carriers_in_the_crystal": ["Ga_Si(-1)", "Sb_Si(+1)"]}, "further_apart_in_r2SCAN": {"charge": 0, "about": "Some pairings beyond nearest neighbours, on the nearest pair's kinds of site, each relaxed once at its spin, with no search. A negative energy means that it's bound more strongly.", "pairings": [{"sites_apart_Å": 5.55, "energy_above_the_nearest_pair_eV": {"r2SCAN": 0.07}}]}}, "stable_charges_in_HSE06": [0], "charge_transition_levels": [], "parts_alone": {"Ga_Si": {"stable_charges_in_HSE06": [-1], "charge_transition_levels": []}, "Sb_Si": {"stable_charges_in_HSE06": [1], "charge_transition_levels": []}}, "states": [{"method": "HSE06, with r²SCAN's change to the finer mesh in its energy", "charge": 0, "stable_for_fermi_levels_eV": [0.0, 1.1], "net_spin_μB": 0, "structure": "One Sb lies on a 4-fold site of Si, with 4 Ge at 2.60 to 2.61 Å. One Ga lies on a 4-fold site of Si, with 4 Ge at 2.42 Å. Those two atoms are 3.97 Å apart.", "energy_eV": {"HSE06": -8999.157}, "of_which_Kumagai_Oba_correction_eV": 0, "nearest_atoms": ["Sb -1.41 1.41 0.03", "Ga 1.41 -1.41 -0.03", "Ge 2.77 0.04 -1.40", "Ge -0.04 -2.77 -1.40", "Ge 0.10 -0.10 1.53", "Ge 2.78 -2.78 1.41", "Ge -2.92 2.92 1.50", "Ge -2.90 -0.09 -1.50", "Ge 0.09 2.90 -1.50"]}], "search": {"charges_tried": [-2, -1, 0, 1, 2], "r2SCAN_relaxations_in_the_small_cell": 204, "r2SCAN_relaxations_in_the_main_cell": 8, "HSE06_relaxations": 1}, "host_crystal": {"lattice": "relaxed in r²SCAN", "primitive_cell_Å": ["2.7725 -2.7725 0.0000", "-2.7725 0.0000 -2.7724", "2.7725 2.7725 0.0000"], "atoms_Å": ["Ge 2.7725 2.7725 0.0000", "Si 1.3863 -1.3863 -1.3862"], "static_permittivity_in_r2SCAN_xx_yy_zz": [13.0, 13.0, 13.0], "supercells": {"small": {"atoms": 64, "nearest_image_Å": 11.1}, "main": {"atoms": 216, "nearest_image_Å": 16.6, "matrix": [[3, 6, 3], [3, 0, 3], [3, 0, -3]], "k_point": [0.23, -0.23, -0.25]}, "large": {"atoms": 512, "nearest_image_Å": 22.2}}}, "run_times": ["search of many r²SCAN relaxations, four at a time, in the small cell, 9 runs (64 atoms): 399 to 2,257 s each on 16 vCPUs (AMD EPYC, Intel Xeon).", "r²SCAN relaxation, in the main cell, 10 runs: 5 to 16 s each on one H100.", "HSE06 band edges, in the primitive cell (2 atoms): 12 s on 32 vCPUs (AMD EPYC).", "r²SCAN band edges, in the primitive cell, 2 runs (2 atoms): 7 to 19 s each on 32 vCPUs (AMD EPYC).", "HSE06 relaxation, in the main cell, 2 runs: 10 to 12 s each on one H100.", "r²SCAN single point, in the main cell on 2×2×2 k-points, 5 runs: 7 to 8 s each on one H100.", "r²SCAN single point, in the main cell: 4 s on one H100.", "r²SCAN relaxation, in the large cell, 2 runs: 13 to 15 s each on one H100."]}